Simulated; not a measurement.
{"material": "amorphous SiO₂/largely crystalline HfO₂ with an oxide layer of 75% Pr and 25% Sr", "family": "dipole layers between amorphous silica and largely crystalline hafnia", "design": {"dopant": "Sr", "codopant": "Pr", "share": 75}, "added_cations_1e14_per_cm2": {"Pr": 5.44, "Sr": 1.81}, "method": "Learned potentials made this structure. NEP89 quenched the two films, and PET-MAD relaxed them, and then, with every mass set to 25 u, melted the middle of the stack at 5000 K, held it at 3200 K for 4.5 ps, cooled it to 1400 K in 9 ps and then to 100 K, and relaxed it. r²SCAN in our DFT code at 500 eV (PAW, Γ point, dipole correction) then relaxed it for up to 12 steps, towards 0.12 eV/Å. Atoms tagged 0 stayed where the potentials put them, and those tagged 2 moved as one body. The undoped stacks' and crystalline oxides' values were calculated beforehand in our DFT code, with the same PAW files. A threshold shift is the vacuum step of a blank, which is the same stack with a layer of HfO₂, less this stack's. The learned potential is poor for open 4f shells, so it melted La in place of Pr, and only the DFT relaxation tells the two apart. There Pr is trivalent, with its 4f electrons held in the core, so their levels are left out of the gap.", "check_against_measurements": "This method missed its check: for six elements, differences between mean shifts were 0.32 V off, where 0.25 was allowed and predicting no change gives 0.44. That supports a large change's direction, and not its size. The other quantities are unchecked. No measured shift was compared for Pr. Measured with Sr alone, in other stacks: the most negative of five caps of unknown dose (Kirsch et al., Applied Physics Letters, 2008), whose shifts were 0.25 to 0.6 V in size (Sivasubramani et al., VLSI Symposium 2007).", "limits": "There is no silicon channel, gate metal or fixed charge, and the layer was put at the interface by hand. The potentials have no explicit long-range electrostatics. PET-MAD's energies favour large dipoles more than r²SCAN's do, so it probably exaggerates differences between layers. The slab's free faces can set its gap. The melt's height is fixed by an assumed volume for each oxide, which the added thickness mostly repeats.", "note": "This is one small glass. Its step scatters from glass to glass by 0.6 to 1.2 V, depending on the layer, so only the mean of many is a prediction. A state's shares are as our DFT code divides it among the atoms, and another division would give other shares.", "caution": "Some of these results are doubtful; see the notes after them.", "zero_of_the_shifts": "The blank only adds HfO₂ to HfO₂, which should shift nothing, yet its vacuum step lies 0.26 ± 0.05 V from that of the stack with no layer, for an unknown cause. So the zero of these shifts is unsure by about that much, and those from the blank were mostly more negative than the measured ones.", "threshold_shift_of_all_cells_V": {"mean": -0.801, "standard_error": 0.067, "cells": 128, "mean_from_the_stack_with_no_layer": -0.536}, "r2SCAN": {"vacuum_step_hafnia_less_silica_eV": -0.59, "slab_gap_eV": 4.274, "highest_filled_state_shares": {"O": 0.94, "Si": 0.0, "Hf": 0.04, "Sr": 0.0, "Pr": 0.01}, "lowest_empty_state_shares": {"O": 0.4, "Si": 0.0, "Hf": 0.6, "Sr": 0.0, "Pr": 0.0}, "threshold_shift_V": -1.1, "largest_force_left_eV_per_angstrom": 0.218, "dopants": {"Pr": {"effective_coordination_number": 6.02, "oxygen_bond_angstrom": 2.432, "share_of_its_oxygens_on_Si": 0.38, "share_of_its_oxygens_on_Hf": 0.72}, "Sr": {"effective_coordination_number": 5.16, "oxygen_bond_angstrom": 2.569, "share_of_its_oxygens_on_Si": 0.58, "share_of_its_oxygens_on_Hf": 0.5}}, "Si_O_Si_bridges": 43, "oxygens_on_one_Si": 10, "O_O_bonds": 0}, "structure_from_the_learned_potentials": {"cell_angstrom": [10.5, 10.5, 29.0], "elements": "O O O O O O O O O Si O O Si Si O Si Si Si O O O O O O O Si O O O O O Si O O O O O O O O O O Si Si Si O Si O O O Si O O O Si Si O O Si Si Si O Si O Si Si O O Si O Si Si O Hf O O O O O O O Hf Hf O O O Hf Hf O Hf O O O Hf Hf O Hf O O O Hf O O O O O O Hf O O O O Hf O O Hf O Hf Hf O O O O Hf O Hf O O O O O Hf O Hf Hf O Hf Hf O Hf O Hf O O Sr O O Pr O O Sr Pr O Pr O O O Pr Pr O O Pr O", "tags": "1001000100101011101011011101100011011110001100100000001011101111101100002221211212211121211222111111121212112122211111221221121112222212212221221111111111111111111", "positions_angstrom": [[9.618, 2.137, 11.381], [7.977, 2.748, 6.824], [0.426, 9.484, 7.406], [4.368, 0.716, 17.899], [2.584, 2.646, 5.696], [4.185, 0.449, 6.158], [9.515, 9.741, 5.22], [1.818, 5.85, 9.903], [2.039, 4.202, 7.723], [7.746, 1.691, 8.02], [0.963, 6.482, 12.172], [6.371, 1.012, 7.563], [2.648, 0.713, 9.326], [0.568, 9.525, 5.78], [3.009, 4.864, 12.306], [5.326, 5.187, 9.691], [1.755, 5.262, 11.415], [9.56, 9.828, 8.194], [5.329, 9.159, 10.754], [1.297, 8.131, 5.282], [8.335, 6.026, 10.214], [4.289, 0.909, 9.566], [8.597, 4.931, 5.582], [9.06, 8.082, 11.597], [7.588, 2.109, 9.587], [0.774, 2.311, 11.428], [0.085, 3.268, 6.194], [6.841, 7.183, 12.286], [5.319, 6.631, 10.445], [8.351, 9.051, 7.439], [9.152, 0.88, 8.024], [5.559, 10.349, 6.816], [1.6, 1.356, 10.371], [9.032, 5.758, 12.804], [2.138, 6.81, 7.458], [2.869, 9.565, 9.574], [9.903, 9.592, 9.753], [7.059, 2.433, 12.13], [0.87, 3.891, 11.143], [9.245, 4.48, 8.166], [2.243, 1.184, 7.849], [7.773, 6.522, 7.534], [8.284, 6.707, 11.695], [5.426, 7.716, 11.637], [9.147, 3.828, 6.658], [1.614, 5.299, 5.4], [5.496, 3.104, 12.197], [8.038, 7.598, 5.197], [1.598, 0.23, 5.447], [6.657, 4.666, 8.793], [1.607, 3.85, 6.204], [4.051, 5.562, 8.716], [10.165, 6.702, 6.562], [6.602, 9.758, 5.676], [8.07, 1.681, 11.066], [1.216, 6.734, 6.123], [1.357, 1.949, 12.883], [5.47, 3.844, 13.725], [4.541, 9.754, 9.474], [2.69, 1.112, 6.279], [6.15, 4.082, 15.292], [1.794, 4.094, 18.105], [9.445, 9.599, 11.323], [4.416, 8.056, 12.84], [0.067, 6.138, 13.476], [8.066, 5.465, 8.714], [5.343, 4.088, 10.905], [8.102, 0.082, 11.344], [8.619, 6.443, 6.161], [5.19, 9.317, 8.047], [2.451, 5.576, 8.471], [8.099, 9.102, 5.827], [5.47, 3.962, 21.986], [4.0, 7.462, 23.373], [2.704, 2.215, 23.748], [6.839, 5.655, 20.105], [5.146, 9.212, 23.799], [0.085, 9.848, 16.339], [9.231, 2.225, 19.171], [7.999, 3.963, 21.796], [5.472, 5.407, 16.0], [6.586, 5.712, 22.277], [1.335, 2.215, 22.273], [7.002, 4.049, 18.126], [2.121, 1.976, 15.842], [5.072, 9.369, 16.291], [1.337, 9.214, 22.271], [5.609, 2.358, 18.309], [10.398, 2.212, 23.8], [2.989, 0.555, 19.663], [9.968, 4.583, 16.994], [2.705, 9.216, 23.746], [2.703, 5.718, 23.747], [4.0, 0.462, 23.376], [8.206, 3.93, 19.687], [9.514, 9.731, 19.16], [3.021, 3.943, 19.69], [6.898, 7.406, 17.838], [8.033, 8.844, 15.07], [5.907, 2.671, 16.114], [5.561, 9.126, 18.245], [2.75, 7.464, 21.789], [4.424, 7.377, 18.045], [5.144, 5.711, 23.799], [2.536, 9.451, 14.833], [7.954, 5.715, 23.752], [6.811, 2.224, 20.094], [3.208, 0.318, 16.13], [0.22, 3.964, 21.987], [6.851, 9.349, 20.028], [0.221, 7.464, 21.986], [10.398, 9.214, 23.799], [9.25, 7.463, 23.379], [1.658, 2.175, 20.068], [4.131, 9.271, 19.693], [5.583, 5.676, 18.394], [9.848, 7.363, 17.68], [0.591, 9.074, 18.094], [3.998, 3.961, 23.377], [8.0, 0.463, 21.794], [1.581, 9.129, 20.082], [7.956, 2.215, 23.753], [8.001, 7.462, 21.794], [9.782, 9.602, 14.576], [1.639, 5.766, 20.13], [6.587, 2.214, 22.279], [8.874, 0.911, 14.686], [4.34, 0.878, 14.574], [4.168, 5.714, 19.913], [2.749, 0.464, 21.79], [5.472, 0.464, 21.986], [9.252, 0.462, 23.377], [0.221, 0.463, 21.982], [1.335, 5.715, 22.273], [3.034, 7.446, 19.662], [5.146, 2.212, 23.803], [6.588, 9.213, 22.276], [8.092, 0.547, 19.611], [5.474, 7.462, 21.985], [9.25, 3.963, 23.38], [7.955, 9.216, 23.751], [0.512, 5.687, 18.271], [2.747, 3.964, 21.792], [10.397, 5.714, 23.801], [9.307, 3.168, 13.83], [4.199, 2.215, 19.881], [6.955, 0.502, 17.907], [0.456, 2.366, 17.478], [4.286, 2.064, 12.266], [0.61, 4.79, 14.168], [4.037, 7.433, 15.298], [8.436, 7.522, 19.585], [4.434, 3.984, 18.128], [8.406, 6.541, 15.934], [10.442, 9.96, 12.536], [1.822, 7.39, 18.006], [1.887, 0.206, 17.962], [6.693, 0.4, 15.349], [3.212, 10.327, 12.831], [7.701, 4.418, 15.052], [10.279, 7.38, 14.472], [2.881, 3.324, 14.035], [9.554, 5.383, 19.628]]}, "structure_after_r2SCAN": {"cell_angstrom": [10.5, 10.5, 29.0], "elements": "O O O O O O O O O Si O O Si Si O Si Si Si O O O O O O O Si O O O O O Si O O O O O O O O O O Si Si Si O Si O O O Si O O O Si Si O O Si Si Si O Si O Si Si O O Si O Si Si O Hf O O O O O O O Hf Hf O O O Hf Hf O Hf O O O Hf Hf O Hf O O O Hf O O O O O O Hf O O O O Hf O O Hf O Hf Hf O O O O Hf O Hf O O O O O Hf O Hf Hf O Hf Hf O Hf O Hf O O Sr O O Pr O O Sr Pr O Pr O O O Pr Pr O O Pr O", "tags": "1001000100101011101011011101100011011110001100100000001011101111101100002221211212211121211222111111121212112122211111221221121112222212212221221111111111111111111", "positions_angstrom": [[9.508, 2.189, 11.374], [7.977, 2.748, 6.824], [0.426, 9.484, 7.406], [4.089, 0.204, 17.429], [2.584, 2.646, 5.696], [4.185, 0.449, 6.158], [9.515, 9.741, 5.22], [1.878, 5.82, 9.944], [2.039, 4.202, 7.723], [7.746, 1.691, 8.02], [0.821, 6.478, 12.142], [6.371, 1.012, 7.563], [2.672, 0.8, 9.342], [0.568, 9.525, 5.78], [2.85, 4.877, 12.498], [5.315, 5.161, 9.625], [1.698, 5.252, 11.472], [9.56, 9.828, 8.194], [5.403, 9.154, 10.689], [1.297, 8.131, 5.282], [8.314, 6.053, 10.206], [4.329, 0.964, 9.437], [8.597, 4.931, 5.582], [8.876, 8.128, 11.624], [7.588, 2.178, 9.54], [0.658, 2.337, 11.406], [0.085, 3.268, 6.194], [6.694, 7.15, 12.313], [5.411, 6.6, 10.356], [8.351, 9.051, 7.439], [9.152, 0.88, 8.024], [5.559, 10.349, 6.816], [1.537, 1.385, 10.339], [8.882, 5.775, 12.8], [2.138, 6.81, 7.458], [2.901, 9.657, 9.715], [9.936, 9.456, 9.697], [6.793, 2.235, 11.957], [0.807, 3.907, 11.131], [9.245, 4.48, 8.166], [2.243, 1.184, 7.849], [7.773, 6.522, 7.534], [8.152, 6.717, 11.681], [5.331, 7.693, 11.532], [9.147, 3.828, 6.658], [1.614, 5.299, 5.4], [5.262, 2.924, 11.919], [8.038, 7.598, 5.197], [1.598, 0.23, 5.447], [6.657, 4.666, 8.793], [1.607, 3.85, 6.204], [4.051, 5.562, 8.716], [10.165, 6.702, 6.562], [6.602, 9.758, 5.676], [7.996, 1.68, 11.019], [1.216, 6.734, 6.123], [1.188, 1.901, 12.847], [5.247, 3.725, 13.363], [4.58, 9.813, 9.475], [2.69, 1.112, 6.279], [5.879, 3.865, 14.904], [1.482, 3.682, 17.492], [9.394, 9.569, 11.208], [4.117, 7.959, 12.529], [-0.093, 6.208, 13.459], [8.066, 5.465, 8.714], [5.131, 3.975, 10.698], [8.093, 0.065, 11.148], [8.619, 6.443, 6.161], [5.19, 9.317, 8.047], [2.451, 5.576, 8.471], [8.099, 9.102, 5.827], [5.01, 3.482, 21.371], [3.54, 6.982, 22.758], [2.245, 1.735, 23.133], [6.425, 5.202, 19.501], [4.687, 8.732, 23.184], [-0.48, 9.873, 16.157], [8.844, 1.705, 18.788], [7.54, 3.483, 21.181], [5.028, 5.084, 15.583], [6.127, 5.232, 21.661], [0.876, 1.735, 21.658], [6.603, 3.586, 17.562], [1.863, 1.541, 15.574], [4.652, 8.923, 15.699], [0.877, 8.734, 21.656], [5.239, 1.93, 17.78], [9.938, 1.732, 23.185], [2.697, 0.088, 19.131], [9.555, 3.699, 16.614], [2.246, 8.736, 23.13], [2.244, 5.238, 23.132], [3.54, -0.018, 22.761], [7.843, 3.456, 19.08], [9.076, 9.18, 18.678], [2.626, 3.525, 19.09], [6.48, 7.025, 17.233], [7.688, 8.806, 14.566], [5.518, 2.385, 15.545], [5.117, 8.673, 17.679], [2.29, 6.984, 21.173], [3.996, 6.945, 17.485], [4.685, 5.231, 23.183], [1.957, 9.1, 14.443], [7.495, 5.235, 23.137], [6.386, 1.749, 19.503], [2.863, -0.17, 15.713], [-0.24, 3.484, 21.371], [6.396, 8.884, 19.406], [-0.239, 6.984, 21.37], [9.939, 8.734, 23.184], [8.791, 6.983, 22.763], [1.247, 1.669, 19.415], [3.698, 8.774, 19.172], [5.164, 5.242, 17.827], [9.4, 6.884, 17.048], [0.166, 8.58, 17.586], [3.539, 3.481, 22.761], [7.54, -0.017, 21.179], [1.092, 8.566, 19.487], [7.496, 1.735, 23.138], [7.542, 6.982, 21.179], [9.497, 9.612, 14.308], [1.185, 5.29, 19.491], [6.128, 1.734, 21.663], [8.515, 0.829, 14.26], [3.9, 0.542, 14.132], [3.743, 5.268, 19.338], [2.29, -0.016, 21.175], [5.012, -0.016, 21.371], [8.793, -0.018, 22.762], [-0.238, -0.017, 21.367], [0.875, 5.235, 21.657], [2.567, 6.963, 19.052], [4.687, 1.732, 23.188], [6.128, 8.733, 21.661], [7.679, 0.054, 19.026], [5.014, 6.982, 21.37], [8.79, 3.483, 22.765], [7.496, 8.736, 23.136], [0.07, 5.132, 17.588], [2.288, 3.484, 21.177], [9.937, 5.234, 23.186], [9.341, 3.128, 14.167], [3.798, 1.789, 19.321], [6.621, 0.134, 17.271], [0.172, 1.709, 17.251], [4.012, 1.943, 11.987], [0.463, 5.007, 14.349], [3.37, 6.931, 14.728], [8.001, 7.028, 18.979], [4.055, 3.537, 17.563], [7.82, 6.618, 15.314], [10.472, 9.94, 12.34], [1.387, 6.904, 17.364], [1.639, -0.438, 17.464], [6.268, 0.15, 14.833], [2.588, 10.056, 12.469], [7.385, 4.339, 14.736], [10.004, 7.509, 14.309], [2.934, 2.91, 14.003], [9.144, 4.94, 19.006]]}, "notes_on_the_results": {"known_limit": "Where our DFT code holds a lanthanide's 4f shell in the core, it uses pslibrary's PAW files with an added f projector. That projector was set by agreement with VASP, so a repeat in VASP isn't wholly independent. "}, "run_times": ["melt and quench of 2 cells with the learned potential PET-MAD, 64 runs (163 atoms): 2,326 to 5,967 s each on 4 vCPUs (AMD EPYC, Intel Xeon).", "r²SCAN relaxation in our DFT code, 128 runs (163 atoms): 181 to 1,067 s each on 16 vCPUs (AMD EPYC, Intel Xeon).", "HSE06 single point in our DFT code, 4 runs (163 atoms): 485 to 1,467 s each on 16 vCPUs (AMD EPYC, Intel Xeon)."]}